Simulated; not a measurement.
{"formula": "TlGaSe2", "space_group": "C2/c", "property": "an insulator's quasiparticle gap, as photoemission measures it", "method": {"name": "G₀W₀, starting from the crystal as relaxed in r²SCAN+rVV10", "program": "dft", "settings": {"start": "r²SCAN"}, "as_run": ["G₀W₀ from r²SCAN, by the DFT code, on the structure that r²SCAN+rVV10 relaxed in the DFT code, with the screening's full dependence on frequency and without spin–orbit coupling or phonons."], "by_quantity": ["band gap, least direct gap: G₀W₀ from r²SCAN"], "in_general": "One step of many-body perturbation theory corrects a starting functional's band edges for screened exchange and correlation. Excitons, phonons and spin–orbit coupling, which usually lower absorption edges, are left out. Started from r²SCAN it averaged 0.1 eV above 24 simple solids' measured gaps, and started from HSE06 0.3, scattering by 0.2. From r²SCAN, shallow filled d levels left gaps too narrow, by 1.4 eV in CuCl and 0.5 in ZnO, probably partly because our basis is incomplete. The DFT code calculates the quasiparticle levels. Our own scripts extrapolate them in plane waves and k-points, interpolate the corrections onto the crystal's denser bands, and for heavy atoms may estimate spin–orbit coupling from its effect in r²SCAN."}, "notes": ["G₀W₀ from r²SCAN, by the DFT code, on the structure that r²SCAN+rVV10 relaxed in the DFT code, with the screening's full dependence on frequency and without spin–orbit coupling or phonons."], "caution": "Some of these results are doubtful; see the notes after them.", "values": {"band_gap_by_G₀W₀_from_r²SCAN_in_eV": 2.29, "least_direct_gap_by_G₀W₀_from_r²SCAN_in_eV": 2.4, "excess_of_the_least_direct_gap_over_the_band_gap_by_G₀W₀_from_r²SCAN_in_eV": 0.11}, "structure": {"cell": {"a": 10.753, "b": 10.746, "c": 15.628, "beta": 100.84}, "sites": [["Tl", "8f", 0.0471, 0.2002, 0.391], ["Tl", "8f", 0.2165, 0.4426, 0.119], ["Ga", "8f", 0.0999, 0.1839, 0.6622], ["Ga", "8f", 0.1475, 0.4311, 0.8405], ["Se", "4e", 0, 0.4337, 0.25], ["Se", "4e", 0, 0.9546, 0.25], ["Se", "8f", 0.0499, 0.306, 0.9361], ["Se", "8f", 0.2045, 0.0632, 0.5667], ["Se", "8f", 0.2391, 0.1936, 0.2469]], "relaxed_in": "r²SCAN+rVV10", "starting_structure": "a measured one from the Crystallography Open Database"}, "notes_on_the_results": {"notes": ["Band gap by G₀W₀: 2.29 eV, indirect, from Γ to a point near k = (0, 0.33, 0). At their nearest, the two edges' k-points lie 0.19 Å⁻¹ apart. The least direct gap is 2.40 eV, at a point near k = (0, 0.16, 0). Here k is in the reciprocal axes of the conventional cell.", "In r²SCAN without rVV10, G₀W₀'s two edge states lie 1.57 eV apart. With bare exact exchange in place of r²SCAN's exchange and correlation they would lie 6.6 eV apart, so screening takes back 4.3 eV. The quasiparticles' weights Z are 0.78 at the top and 0.80 at the bottom.", "Convergence: 9 k-points, with the screening and the empty bands cut off at 100 eV, give an unconverged 2.08 eV. Extrapolating the mesh, from 4 and 9 points, changes that by +0.04 eV. Extrapolating the basis, by runs with harder PAW files and cutoffs of up to 260 eV on a coarser mesh, and by a remainder that is fitted to higher cutoffs in small cells, changes it by +0.18 eV. An edge lies between the mesh's points, where the correction is interpolated. The numerical error is about ±0.08 eV, mostly from the basis.", "Spin–orbit coupling narrows r²SCAN's gap by 0.24 eV, and with its effect on each edge G₀W₀ would give about 2.05 eV."], "on_the_method": {"caveats": ["An edge lies between the mesh's points, where the correction is interpolated. The numerical error is about ±0.08 eV, mostly from the basis."], "uncertainty_of_the_calculation": {"band gap": "0.08 eV"}}}, "run_times": {"this_calculation": ["G₀W₀@r²SCAN quasiparticle energies with their ground state, 2 runs (32 atoms): 50 s (1 k-point, 2,463 bands, 105 eV screening cutoff) and 4.5 min (4 k-points, 2,246 bands, 100 eV screening cutoff) on 16 vCPUs.", "G₀W₀@r²SCAN quasiparticle energies with their ground state, 3 runs (32 atoms): from 85 s (1 k-point, 4,564 bands, 165 eV screening cutoff) to 6.0 min (1 k-point, 8,738 bands, 260 eV screening cutoff) on 60 vCPUs (AMD EPYC), summing to 9.2 min.", "G₀W₀@r²SCAN quasiparticle energies with their ground state (32 atoms, 1 k-point, 2,246 bands, 100 eV screening cutoff): 48 s on 4 vCPUs (AMD EPYC).", "r²SCAN+rVV10 single point with band energies, 2 runs (32 atoms, 16 k-points): 10 s (bands at 3 k-points) and 10 s (bands at 2 k-points) on 16 vCPUs (AMD EPYC).", "r²SCAN single point (32 atoms, 16 k-points): 21 s on 4 vCPUs (AMD EPYC).", "r²SCAN single point (32 atoms, 48 k-points): 58 s on 16 vCPUs (Intel Xeon).", "r²SCAN single point with band energies, 5 runs (32 atoms, 16 k-points): from 14 s (bands at 9 k-points) to 56 s (bands at 52 k-points) on 16 vCPUs (AMD EPYC), summing to 2.4 min.", "r²SCAN+SOC single point with band energies (32 atoms, 16 k-points, with a search for the band edges over many further k-points): 85 s on 16 vCPUs (AMD EPYC).", "Together these used 12 vCPU-hours."]}}